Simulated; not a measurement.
{"formula": "Gd(OH)3", "space_group": "P6_3/m", "property": "Mössbauer parameters", "of": {"nucleus": "155Gd"}, "method": {"name": "r²SCAN", "program": "dft", "known_error": "In our tests its isomer shifts missed 17 measured ones by 0.02 mm/s on average, of a range of 0.7."}, "notes": ["The parameters are for atoms at rest. Velocities are for the γ ray of 86.5 keV. The coupling is eQVzz, for the ground level's tabulated quadrupole moment Q of +1270 mb (Stone, IAEA, INDC(NDS)-0833, 2021).", "The isomer shift is against a source in SmPd₃, from the density at the nucleus by a straight line that is fitted to the measured shifts of 17 sites. Thirteen of those sites are in closely related silicides, and none is in an oxide. In our tests on three metals, Vzz was 0.4 to 1.6 times the measured one.", "Spin–orbit coupling is left out, which can move the gradients at and beside Gd. In our tests it moved some heavy elements' by next to nothing, and Bi's in Bi₂Se₃ by over half.", "The gradients are those of the magnetic state, whose order, uneven filling of the orbitals or slight distortion can give a site a gradient or an asymmetry that the structure's symmetry forbids.", "The remaining notes are on the crystal's structure and ground state.", "The gap in r²SCAN is typically 20 to 30% too narrow, by our tests.", "r²SCAN can choose the wrong magnetic order, or give one to a crystal that really has none."], "structure": {"cell": {"a": 6.339, "c": 3.609}, "sites": [["Gd", "2c", "1/3", "2/3", 0.25], ["O", "6h", 0.3943, 0.311, 0.25], ["H", "6h", 0.276, 0.1399, 0.25]], "relaxed_in": "r²SCAN", "starting_structure": "a measured one from the Crystallography Open Database"}, "values": {"sites": {"Gd": {"isomer_shift_mm_per_s": 0.58, "quadrupole_coupling_mm_per_s": -3.41, "Vzz_1e21_V_per_m2": -7.74, "asymmetry": 0, "Vzz_axis": "along c"}}}, "ground_state": {"method": "r²SCAN", "program": "dft", "energy_above_hull_meV_per_atom": 0, "magnetic_order": "antiferromagnetic"}, "notes_on_the_results": {"notes": ["No hyperfine field is given, since in our tests at Eu and Gd its contact part was 3 to 8 times the whole measured field."]}, "run_times": {"this_property": ["r²SCAN single point with electric field gradients (28 atoms, 180 k-points, spin-polarised): 19 s on 16 vCPUs (AMD EPYC)."]}}